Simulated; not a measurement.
{"formula": "Mg3MnCo2", "space_group": "Fd-3m", "property": "plasma frequency and Fermi velocity", "method": {"name": "r²SCAN", "program": "The DFT code and BoltzTraP2 26.3.1", "known_error": "In our tests on 28 metals, its plasma frequencies missed the measured ones by 13% in the median and were mostly too high, most of all in the magnets Fe and FeSn, at 1.7 and 2.6 times the measured."}, "notes": ["BoltzTraP2 interpolated the bands from 1728 irreducible k-points. The sums over the Fermi surface are at 300 K, without spin–orbit coupling, averaged over magnetic domains. The plasma frequency is Drude's, unscreened. All electrons are taken to have one mean free path λ, which isn't calculated. Correlations that make electrons heavier are left out.", "These are the figures of the magnetic order that is given, and can change much with that order.", "The remaining notes are on the crystal's structure and ground state.", "r²SCAN puts the magnetic metals Cr, Fe and Co too low in energy beside many of their compounds, so one that has been made can seem unstable, most of all where that element is among its competing phases.", "A non-collinear magnetic order, of which none was calculated, may be lower.", "r²SCAN can give a metal moments that are too large, or that the real one lacks, and can choose the wrong order."], "caution": "The crystal's structure or ground state is in some doubt; see the notes after the results.", "values": {"plasma_frequency_eV": 1.49, "rms_fermi_velocity_1e5_m_per_s": 1.43, "resistivity_times_mean_free_path_1e-16_ohm_m2": 35.6}, "structure": {"origin_choice": 2, "cell": {"a": 11.522}, "sites": [["Mg", "48f", 0.4266, 0.125, 0.125], ["Mn", "16c", 0, 0, 0], ["Co", "32e", 0.2016, 0.2016, 0.2016]], "relaxed_in": "r²SCAN", "starting_structure": "a guess, made by putting other elements into another crystal's structure, and relaxing or resizing it with learned potentials"}, "ground_state": {"method": "r²SCAN", "program": "dft", "energy_above_hull_meV_per_atom": 102, "magnetic_order": "antiferromagnetic", "kind_of_order_is_decided_in_this_method": false}, "notes_on_the_results": {"notes": ["On their own k-mesh, these sums have 0.65 states per eV and atom at the Fermi level.", "The remaining notes are on the crystal's structure and ground state.", "The magnetic order is undecided, since the lowest states are too close to rank with confidence.", "In its magnetic order, a distortion shifts atoms by up to 0.09 Å, which is averaged out in the structure that is given."]}, "run_times": {"this_property": ["r²SCAN single point with band energies, 15 runs (24 atoms, 6×6×6 k-mesh, spin-polarised): from 74 s (bands at 95 k-points) to 8.4 min (bands at 320 k-points) on 16 vCPUs, summing to 59 min.", "BoltzTraP2, band interpolation and Boltzmann transport, 5 runs (24 atoms, 24 bands): from 6 s (40 irreducible k-points) to 26 s (1,728 irreducible k-points) on 4 vCPUs (AMD EPYC), summing to 54 s.", "Together these used 16 vCPU-hours."]}}